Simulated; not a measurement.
{"formula": "TaNbO5", "space_group": "Cc", "property": "elastic stiffness", "method": {"name": "r²SCAN, from the stresses under strains of about 1% with the atoms relaxed, at 0 K", "program": "dft", "known_error": "In our tests of r²SCAN on semiconductors and insulators without moments, the bulk modulus was typically 6% from the measured one (167 crystals), and the shear modulus 4%, mostly too high (57)."}, "notes": ["The constants are the independent ones, in Voigt's notation, with x along a and y in the plane of a and b.", "The first three moduli are a polycrystal's, as Hill's means of Reuss's and Voigt's bounds, and they give the sound speeds and the Debye temperature. The hydrostatic bulk modulus is a single crystal's, in the limit of zero pressure. The minimum conductivity is Cahill's estimate of what vibrations alone would carry in the same solid fully disordered, at high temperature, and isn't the crystal's.", "An elastically stable crystal can still have unstable vibrations.", "The values leave out spin–orbit coupling.", "The remaining notes are on the crystal's structure and ground state.", "Another structure of this formula, one from our own calculations in space group P-1, lies 47 meV per atom below the crystal.", "In a wide-gap oxide of Ti, V, Nb, Ta, Mo or W, the gap in r²SCAN is typically 0 to 15% below the measured edge of absorption, by our tests."], "structure": {"cell": {"a": 8.301, "b": 6.425, "c": 7.726, "beta": 117.77}, "sites": [["Ta", "4a", 0, 0.0145, 0], ["Nb", "4a", 0.0032, 0.4426, 0.3179], ["O", "4a", 0.0026, 0.0965, 0.2367], ["O", "4a", 0.0305, 0.2961, 0.9322], ["O", "4a", 0.2405, 0.4505, 0.3386], ["O", "4a", 0.2679, 0.0347, 0.6163], ["O", "4a", 0.4852, 0.2049, 0.0181]], "relaxed_in": "r²SCAN", "starting_structure": "a calculated one from the Alexandria database"}, "values": {"bulk_modulus_GPa": 113, "shear_modulus_GPa": 47.0, "young_modulus_GPa": 124, "poisson_ratio": 0.32, "elastically_stable": true, "elastic_constants_GPa": {"C11": 251, "C12": 110, "C13": 108, "C22": 200, "C23": 55.2, "C33": 165, "C44": 34.2, "C55": 50.7, "C66": 52.5, "C15": 37.3, "C25": 26.5, "C35": 34.8, "C46": 11.9}, "density_g_per_cm3": 6.45, "hydrostatic_bulk_modulus_GPa": 97.4, "bulk_modulus_bounds_GPa": [97.4, 129], "shear_modulus_bounds_GPa": [43.7, 50.4], "universal_anisotropy_index": 1.1, "bulk_over_shear_modulus": 2.41, "young_moduli_along_x_y_z_GPa": [149, 150, 111], "linear_compressibilities_along_x_y_z_per_TPa": [0.86, 3.85, 5.55], "longitudinal_sound_speed_km_per_s": 5.23, "transverse_sound_speed_km_per_s": 2.7, "mean_sound_speed_km_per_s": 3.02, "debye_temperature_K": 383, "minimum_lattice_thermal_conductivity_W_per_m_K": 1.1}, "ground_state": {"method": "r²SCAN", "program": "dft", "energy_above_hull_meV_per_atom": 50, "magnetic_order": "none"}, "run_times": {"this_property": ["r²SCAN relaxation in a fixed cell for the elastic constants, 9 runs (14 atoms, 120 k-points): from 14 s (4 steps) to 34 s (6 steps) on 16 vCPUs (AMD EPYC), summing to 3.7 min."]}}